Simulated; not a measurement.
{"formula": "EuI2", "space_group": "Pnma", "property": "band gap", "method": {"name": "HSE06, without phonons or spin–orbit coupling, but for the values that name the coupling", "program": "our DFT code", "known_error": "In our tests on three rock-salt chalcogenides of divalent europium, HSE06's gap was 1 to 1.5 eV narrower than the measured one, and we have no test on its other compounds."}, "notes": ["With divalent europium this gap depends on the code: VASP's is usually about 0.3 eV narrower than our DFT code's.", "That is with the moments along c, and is only an estimate, since a magnet's band edges may be other states in the two methods.", "The remaining notes are on the crystal's structure and ground state.", "r²SCAN can make the volume of a compound of divalent Eu 5% too small.", "r²SCAN puts europium's filled 4f states too high, so the real gap may be much wider than r²SCAN's.", "r²SCAN+rVV10 can choose the wrong magnetic order, or give one to a crystal that really has none."], "values": {"band_gap_eV": 3.26, "gap_type": "direct", "valence_top_at": "Γ", "conduction_bottom_at": "Γ", "least_direct_gap_eV": 3.26, "band_gap_with_spin_orbit_eV": 3.02}, "structure": {"cell": {"a": 12.215, "b": 4.789, "c": 8.337}, "sites": [["Eu", "4c", 0.1729, 0.25, 0.129], ["I", "4c", 0.3815, 0.25, 0.8815], ["I", "4c", 0.3938, 0.25, 0.3712]], "relaxed_in": "r²SCAN+rVV10", "starting_structure": "a measured one from the Crystallography Open Database"}, "ground_state": {"method": "r²SCAN+rVV10", "program": "our DFT code", "energy_above_hull_meV_per_atom": 0, "band_gap_eV": 1.23, "band_gap_with_spin_orbit_eV": 0.99, "magnetic_order": "ferromagnetic"}, "notes_on_the_results": {"notes": ["Both edges belong to the majority spin.", "The gap with spin–orbit coupling is HSE06's, less the 0.24 eV that the coupling takes from the gap in r²SCAN+rVV10 on this structure."]}, "run_times": {"this_property": ["Our DFT code, HSE06 single point with band energies (12 atoms, 20 k-points, bands at 2 k-points, spin-polarised): 9.9 min on 16 vCPUs (AMD EPYC)."]}}